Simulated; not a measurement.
{"formula": "Ta5GeSi2", "space_group": "I4/mcm", "property": "relaxed structure and formation energy", "method": {"name": "r²SCAN", "program": "dft", "known_error": "On alloys and other crystals with few anions or none in our tests, it missed measured formation enthalpies by 0.05 eV per atom and volumes by 1.5% on average. Its competing phases and elements may have used any of our builds. Put on one zero, their energies agreed within 0.13 meV per atom in nine of ten, but about one magnetic run in fifty ended in another state."}, "notes": ["A learned potential took the relaxation's first steps, and DFT finished it. No distortion of lower symmetry was looked for, except any that an order of spins or orbitals brings, so the crystal may be unstable against one.", "The values with spin–orbit coupling rest on a further run, with no atom moved. All the others leave it out.", "The hull is built from a list of measured and predicted phases of these elements, in the same method. Most of those were relaxed by a learned potential and then loosely by DFT, which in a few left the potential's cell as it was.", "In our tests the cohesive energies of 22 transition metals missed by 0.4 eV per atom on average, and a compound carries its elements' errors in proportion.", "The states at the Fermi level are averaged over about 0.1 eV.", "A label such as Ta1 counts that element's sites, in the structure's order.", "The formation energy is relative to bcc Ta, diamond Ge and diamond Si.", "Our list of phases has no other structure of this formula, so none was compared."], "structure": {"cell": {"a": 6.562, "c": 11.891}, "sites": [["Ta", "4c", 0, 0, 0], ["Ta", "16l", 0.1637, 0.6637, 0.1487], ["Ge", "4a", 0, 0, 0.25], ["Si", "8h", 0.3697, 0.8697, 0]], "relaxed_in": "r²SCAN", "before_relaxation": {"source": "a calculated one, made by putting other elements into a structure from the Materials Project or the Crystallography Open Database and relaxing it with the learned potential PET-OMat", "space_group": "I4/mcm", "cell": {"a": 6.605, "c": 11.945}, "sites": [["Ta", "4c", 0, 0, 0], ["Ta", "16l", 0.1651, 0.6651, 0.1473], ["Ge", "4a", 0, 0, 0.25], ["Si", "8h", 0.3711, 0.8711, 0]]}}, "values": {"formation_energy_eV_per_atom": -0.606, "energy_above_hull_meV_per_atom": 0, "cohesive_energy_eV_per_atom": 7.23, "band_gap_eV": 0.0, "states_at_fermi_level_per_eV_per_atom": 0.35, "unenhanced_sommerfeld_coefficient_mJ_per_K2_per_mol_of_atoms": 0.83, "density_g_per_cm3": 13.41, "volume_Å3_per_atom": 16.0, "magnetic_order": "none", "formation_energy_with_spin_orbit_eV_per_atom": -0.616, "band_gap_with_spin_orbit_eV": 0.0, "states_at_fermi_level_with_spin_orbit_per_eV_per_atom": 0.36, "dimensions_of_bonding": 3, "is_polar": false, "nearest_neighbours_Å": {"Si–Si": 2.42, "Ta–Si": 2.57, "Ta–Ge": 2.73}, "neighbours": {"Ta1": "4 Si at 2.57 Å, 2 Ge at 2.97 Å and 8 Ta at 3.03 Å", "Ta2": "3 Si (1 at 2.60 and 2 at 2.63 Å), 2 Ge at 2.73 Å and 11 Ta at 2.89 to 3.54 Å", "Ge": "10 Ta (8 at 2.73 and 2 at 2.97 Å)", "Si": "1 Si at 2.42 Å and 8 Ta (2 at 2.57, 2 at 2.60 and 4 at 2.63 Å)"}, "shortest_distances_of_other_pairs_Å": {"Ge–Si": 3.93}, "lowest_mixture_of_other_formulas": [{"formula": "Ta5Si3", "space_group": "I4/mcm", "share_of_atoms": 0.667, "formation_energy_eV_per_atom": -0.669, "structure_is_from": "the Materials Project"}, {"formula": "Ta5Ge3", "space_group": "I4/mcm", "share_of_atoms": 0.333, "formation_energy_eV_per_atom": -0.418, "structure_is_from": "our own calculations"}], "energy_above_that_mixture_meV_per_atom": -21}, "notes_on_the_results": {"notes": ["The relaxed crystal is itself among the listed phases, one built by analogy with a form of Nb₅GeSi₂.", "No lower state came from starting with parallel spins."]}, "run_times": {"relaxation_and_ground_state": ["The learned potential PET-MAD, first guess at the structure, which DFT may not use (16 atoms): 13 s on 4 vCPUs (AMD EPYC).", "r²SCAN single point, 4 runs (16 atoms): from 12 s (147 k-points, light settings) to 31 s (147 k-points, spin-polarised, light settings) on 4 vCPUs, summing to 79 s.", "r²SCAN single point (16 atoms, 432 k-points): 9 s on 16 vCPUs (AMD EPYC).", "r²SCAN relaxation, 2 runs (16 atoms, 4 steps): 9 s (144 k-points) and 11 s (432 k-points) on 16 vCPUs (AMD EPYC).", "r²SCAN single point with band energies (16 atoms, 200 k-points, bands at 90 k-points): 9 s on 16 vCPUs (AMD EPYC).", "r²SCAN single point with density of states (16 atoms, 75 k-points, 600-point k-mesh for the density of states): 8 s on 16 vCPUs (AMD EPYC).", "r²SCAN+SOC single point with density of states (16 atoms, 75 k-points, 600-point k-mesh for the density of states): 26 s on 16 vCPUs (AMD EPYC).", "Together these used 25 vCPU-minutes."]}}